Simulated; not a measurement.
{"formula": "Mg3Rh13", "space_group": "Amm2", "property": "magnetic ground state among collinear orders", "method": {"name": "r²SCAN", "program": "dft", "known_error": "On metals with no moment on V to Ni or in an f shell in our tests, it told rightly whether a magnet has a net moment or is an antiferromagnet in 4 of 7, gave moments to 7 of 18 that have no magnetic order, and made weak magnets' moments several times too large. Its competing phases and elements may have used any of our builds. Put on one zero, their energies agreed within 0.13 meV per atom in nine of ten, but about one magnetic run in fifty ended in another state."}, "notes": ["The moments are spins alone, and a site's is that within a sphere whose radius is about 0.4 of its atom's shortest bond.", "A label such as Rh1 counts that element's sites, in the structure's order.", "The polarisation is averaged over about 0.1 eV."], "caution": "Some of these results are doubtful; see the notes after them.", "structure": {"cell": {"a": 5.465, "b": 8.747, "c": 9.484}, "sites": [["Mg", "2a", 0, 0, 0], ["Mg", "4c", 0.2541, 0, 0.2668], ["Rh", "2a", 0, 0, 0.5156], ["Rh", "2b", 0.5, 0, 0.0105], ["Rh", "2b", 0.5, 0, 0.509], ["Rh", "4c", 0.2539, 0, 0.7587], ["Rh", "4d", 0, 0.2493, 0.3457], ["Rh", "4e", 0.5, 0.2434, 0.8487], ["Rh", "8f", 0.2521, 0.247, 0.5946]], "relaxed_in": "r²SCAN", "starting_structure": "a calculated one from the Alexandria database"}, "values": {"magnetic_order": "ferromagnetic", "kind_of_order_is_decided_in_this_method": false, "net_moment_μB_per_formula_unit": 4.56, "magnetisation_T": 0.23, "site_moments_μB": {"Rh1": 0.34, "Rh2": 0.2, "Rh3": 0.55, "Rh4": 0.61, "Rh5": 0.24, "Rh6": 0.35, "Rh7": 0.31}, "spin_polarisation_at_fermi_level_percent": 0, "list_of_orders": [{"order": "parallel spins", "energy_meV_per_magnetic_atom": 0}, {"order": "spins opposed in half of the Rh4–Rh7 pairs at 3.88 Å (0.2 to 0.6 μB on only 5/6 of the Rh)", "energy_meV_per_magnetic_atom": 2.4}, {"order": "spins opposed in all of the Rh4–Rh7 pairs at 3.88 Å (0.2 to 0.4 μB on only 2/3 of the Rh)", "energy_meV_per_magnetic_atom": 4.2}, {"order": "no moments", "energy_meV_per_magnetic_atom": 5.9}]}, "ground_state": {"method": "r²SCAN", "program": "dft", "energy_above_hull_meV_per_atom": 74}, "notes_on_the_results": {"notes": ["By their coarse meshes of k-points, the list's energies can be several meV off.", "The magnetic order is undecided, since the lowest states are too close to rank with confidence. One of them has opposed spins and no net moment, and the values are for another. DFT often gives a metal weak moments that the real one lacks, so this one's may not be real.", "This is the lowest state found from 65 collinear starts. The list's distances and energies, per magnetic atom, are from rougher runs with fewer k-points, on the structure relaxed from parallel spins. With the two compared states relaxed and with the full k-points, the best other state lies 2.4 meV per magnetic atom higher. The atoms that count as magnetic here are 77% of the Rh.", "The ground state leaves out spin–orbit coupling, which is strong on Rh, and can change or remove the moments, and with them the order and any gap."]}}